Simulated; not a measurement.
{"formula": "Y3BeCrS7", "space_group": "P6_3", "property": "piezoelectric response", "method": {"name": "r²SCAN, from the Berry phases and stresses of strained cells, the Born charges and the vibrations at Γ, at 0 K, with those charges from Berry phases, and with the electronic permittivity in HSE06, in its magnetic order", "program": "dft", "known_error": "In our tests of r²SCAN on three crystals like wurtzite, d₃₃ was 2 to 20% from the measured one, and a soft crystal's coefficients, or those whose electrons' and atoms' parts largely cancel, can be much further off; none of those tests was on a magnet."}, "notes": ["Perturbation theory here doesn't take r²SCAN with spin, so the electronic permittivity, on which k² and g rest in part, is HSE06's. In our tests HSE06's electronic permittivity was 5% below the measured one in MnO, and 7 to 25% below PBEsol+U's in four oxides.", "The coefficients are the independent ones of one domain, in Voigt's notation, with x along a and y in the plane of a and b. e is for a held strain, and d for a free crystal. Both change sign in the inverted crystal.", "The remaining notes are on the crystal's structure and ground state.", "r²SCAN can choose the wrong magnetic order, or give one to a crystal that really has none."], "caution": "The crystal's structure or ground state is in some doubt; see the notes after the results.", "structure": {"cell": {"a": 9.592, "c": 6.021}, "sites": [["Y", "6c", 0.1534, 0.3952, 0], ["Be", "2b", "1/3", "2/3", 0.4135], ["Cr", "2a", 0, 0, 0.3311], ["S", "2b", "1/3", "2/3", 0.7634], ["S", "6c", 0.0957, 0.2266, 0.5875], ["S", "6c", 0.1017, 0.5806, 0.279]], "relaxed_in": "r²SCAN", "starting_structure": "a calculated one from the Materials Project"}, "values": {"largest_longitudinal_e_C_per_m2": 0.75, "largest_longitudinal_d_pC_per_N": 6.8, "largest_shear_d_pC_per_N": 7.2, "size_of_hydrostatic_d_pC_per_N": 4.5, "largest_longitudinal_g_mV_m_per_N": 49.8, "largest_thickness_coupling_k2_percent": 3.4, "largest_shear_thickness_coupling_k2_percent": 1.6, "largest_clamped_film_e31f_C_per_m2": 0.49, "largest_harvesting_figure_GPa": 1.8, "e_C_per_m2": {"e14": -0.02, "e15": 0.23, "e31": -0.11, "e33": -0.75}, "d_pC_per_N": {"d14": -0.5, "d15": 5.2, "d31": 1.1, "d33": -6.8}, "elastic_constants_GPa": {"C11": 106, "C12": 25.2, "C13": 38.1, "C33": 124, "C44": 45.3}}, "ground_state": {"method": "r²SCAN", "program": "dft", "energy_above_hull_meV_per_atom": 48, "magnetic_order": "antiferromagnetic"}, "notes_on_the_results": {"notes": ["The longitudinal e is largest in size along c, at −0.75 C/m². Of that, −0.14 comes from the electrons with the atoms held, and −0.61 from the atoms' shifts, to which the vibration at 98 cm⁻¹ (50% S, 27% Cr and 22% Y, by kinetic energy) gives −0.45.", "A plate's most nearly longitudinal thickness vibration has a coupling k² of up to 3.4%, with the plate's normal along c. Along it, the static permittivity with the cell held is 14.8, and the stiffness against stretching is 124 GPa. A shear thickness vibration's k² is up to 1.6%, with the normal along any direction 31° from c. Its motion is along (x, y, z) = (0.87, 0.01, −0.50) if the normal lies between x and z, with an e of 0.29 C/m² in size and a stiffness at zero field of 39.9 GPa. The static permittivity along that normal is 14.8.", "In a film that its substrate holds in the plane, the transverse coefficient e₃₁,f, which is the charge on its faces for a stretch in the plane, is up to 0.49 C/m² in size, with the film's normal along any direction 57° from c. With that normal, e₃₁,f is −0.49 C/m² for a stretch along (x, y, z) = (−0.55, 0.04, 0.84) if the normal lies between x and z, against −0.05 for one across that. Of the −0.49, −0.11 comes from the electrons with the atoms held, and −0.38 from the atoms' shifts. The harvesting figure e₃₁,f²/ε is up to 1.8 GPa, with the normal along any direction 57° from c, where the film's relative permittivity is 15.0.", "In size, the largest longitudinal d is 6.8 pC/N, along c. The largest voltage coefficient g of a plate with electrodes on its faces, which is d over the free crystal's permittivity, both along its normal, is 49.8 mV m/N, along c. The largest shear coefficient of any cut is 7.2 pC/N in size, with the field along any direction 31° from c, and the shear in a plane that contains the field. The hydrostatic coefficient, which is the polarisation that an equal pressure on all sides gives, is 4.5 pC/N in size. For a field along the polar axis, in whichever sense gives the larger result, the least of the three principal strain coefficients is −1.1 pC/N.", "For comparison, the crystal was relaxed again and calculated wholly in PBEsol, with a U of 2.8 eV on Cr. Its volume there is 4.4% smaller. Its gap on the k-mesh is then 1.03 eV. That gives a largest longitudinal e of 0.69 C/m² and d of 8.3 pC/N. That relaxation, and any run in PBEsol with phonons or Berry phases, count in this record's times, but not in its values.", "The remaining notes are on the crystal's structure and ground state.", "Without a U, the gap in r²SCAN of a compound with moments on an open d shell can be several times too narrow."]}, "run_times": {"this_property": ["r²SCAN finite-difference Γ-point phonons with their ground state (24 atoms, 80 k-points, spin-polarised): 21 min on 16 vCPUs (AMD EPYC).", "r²SCAN single point with Berry-phase polarisation, 30 runs (24 atoms, 96 k-points, spin-polarised): 17 to 93 s each on 16 vCPUs (AMD EPYC), summing to 29 min.", "HSE06 single point (24 atoms, 36 k-points, spin-polarised): 1.8 min on 16 vCPUs (AMD EPYC).", "HSE06 DFPT permittivity and Born charges with their ground state (24 atoms, 36 k-points, further k-points of its own for the field's response, spin-polarised): 16 min on 32 vCPUs (AMD EPYC).", "PBEsol+U single point (24 atoms, 36 k-points, spin-polarised): 39 s on 4 vCPUs (AMD EPYC).", "PBEsol+U single point (24 atoms, 112 k-points, spin-polarised): 17 s on 16 vCPUs (AMD EPYC).", "PBEsol+U relaxation (24 atoms, 36 k-points, spin-polarised, 6 steps): 27 s on 16 vCPUs (AMD EPYC).", "PBEsol+U single point with band energies, 3 runs (24 atoms, 112 k-points, spin-polarised): from 16 s (bands at 4 k-points) to 33 s (bands at 59 k-points) on 16 vCPUs (AMD EPYC), summing to 73 s.", "PBEsol+U DFPT Γ-point phonons, permittivity and Born charges with their ground state (24 atoms, 96 k-points, further k-points of its own for the field's response, spin-polarised): 3.3 min on 16 vCPUs (AMD EPYC).", "PBEsol+U single point with Berry-phase polarisation, 5 runs (24 atoms, 96 k-points, spin-polarised): 12 to 40 s each on 16 vCPUs (AMD EPYC), summing to 2.1 min.", "Together these used 24 vCPU-hours."]}}